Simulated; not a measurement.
{"formula": "RaIn2Po4", "space_group": "I422", "property": "orbital make-up of the electronic states", "method": {"name": "r²SCAN+rVV10, with Löwdin's projections of the states", "program": "our DFT code", "known_error": "In our tests on 61 crystals, our DFT code and VASP agreed within 0.05 eV on a centre and 1 point on a share nine times in ten, but another choice of orbitals often changes a share by 10 to 60% of itself, and typically moves a centre by 0.1 eV, or by 0.3 for an early metal's d and 0.7 for a metal's p."}, "notes": ["Our DFT code projects the states on free atoms' orbitals, made orthogonal by Löwdin's method, and our own script averages over energy, so counts and shares are approximate.", "A shell's centre is the mean energy of the middle 80% of its filled states, over all its element's atoms, and its marks are the means around their 10% and 90% points. Its count includes its share of the bonds, so a formally empty shell has one too.", "Energies are from the valence-band top, and states are counted down to −17 eV. A shell may have gaps between its marks, so its centre is a mean and needn't be a level. Weight in a distant band can pull a mark far out, and the centre too.", "The shares of the highest filled and the lowest empty state are means over any states that are degenerate with them. Those within 0.3 eV can differ, since a flatter band nearby can outweigh that state.", "The rest of the states lies in shells that aren't named, such as most elements' outer s, or in no orbital, as between the atoms. Most metals' empty p shells aren't projected on, so their neighbours' counts and shares take in part of that weight.", "The empty d shell of Ra is projected on for the shares, and not for the counts.", "The d shell of Ra is wide enough to take in part of the neighbours' states, so its weight in the filled states can be too high.", "These states are calculated without spin–orbit coupling, which would split In 5p and Po 6p, and could mix or swap the make-up of the band edges.", "The remaining notes are on the crystal's structure and ground state.", "Nearly all the compounds of Po and Ra from which the hull is built are copies of like elements' compounds, so a missing competing phase is likelier than usual.", "Without spin–orbit coupling, the gap in r²SCAN+rVV10 of a compound of Pb, Bi or Po can be far wider than the real one, as it is in PbTe and Bi₂Te₃.", "With spin–orbit coupling a gap in r²SCAN+rVV10 is usually too narrow, so it needn't be nearer the real one than the gap without."], "caution": "The crystal's structure or ground state is in some doubt; see the notes after the results.", "values": {"filled_shells": {"In 5s": {"electrons_per_atom": 1.2, "centre_eV": -5.32, "lower_mark_eV": -9.4, "upper_mark_eV": -3.5}, "In 5p": {"electrons_per_atom": 1.7, "centre_eV": -4.11, "lower_mark_eV": -12.6, "upper_mark_eV": -1.2}, "Po 6p": {"electrons_per_atom": 4.5, "centre_eV": -1.76, "lower_mark_eV": -4.3, "upper_mark_eV": -0.6}}, "shares_within_0.3_eV_of_the_valence_band_top_percent": {"Po 6p": 88, "In 5p": 9, "Ra 6d": 1, "In 5s": 1, "the rest": 2}, "shares_within_0.3_eV_of_the_conduction_band_bottom_percent": {"In 5s": 46, "Po 6p": 37, "Ra 6d": 11, "In 5p": 2, "the rest": 4}, "shares_of_the_highest_filled_state_percent": {"Po 6p": 88, "In 5p": 10, "the rest": 1}, "shares_of_the_lowest_empty_state_percent": {"In 5s": 50, "Po 6p": 34, "Ra 6d": 12, "the rest": 3}}, "structure": {"cell": {"a": 8.917, "c": 7.254}, "sites": [["Ra", "2a", 0, 0, 0], ["In", "4c", 0, 0.5, 0], ["Po", "8j", 0.3193, 0.8193, 0.25]], "relaxed_in": "r²SCAN+rVV10", "starting_structure": "a guess, made by putting other elements into another crystal's structure, with its cell estimated from like compounds, by learned potentials and a fit to DFT's volumes"}, "ground_state": {"method": "r²SCAN+rVV10", "program": "our DFT code", "energy_above_hull_meV_per_atom": 9, "magnetic_order": "none"}, "notes_on_the_results": {"notes": ["The remaining notes are on the crystal's structure and ground state.", "The crystal lies 9 meV per atom above another structure of this formula, one built by analogy with a form of BaAl₂Te₄, in space group P4/nbm."]}, "run_times": {"this_property": ["Our DFT code, r²SCAN+rVV10 single point with density of states, 2 runs (7 atoms, 5×5×5 k-mesh, 10×10×10 k-mesh for the density of states): 41 to 54 s each on 16 vCPUs (Intel Xeon).", "Of these, the runs added for the analysis of the shells (methods run: r²SCAN+rVV10) used 14 vCPU-minutes.", "Of these, the runs added for the analysis of the band edges (methods run: r²SCAN+rVV10) used 11 vCPU-minutes.", "A calculation may also rest on runs that weren't added for it."]}}